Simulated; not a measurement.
{"material": "amorphous SiO₂/largely crystalline HfO₂ with an oxide layer of 75% C and 25% Dy", "family": "dipole layers between amorphous silica and largely crystalline hafnia", "design": {"dopant": "Dy", "codopant": "C", "share": 75}, "added_cations_1e14_per_cm2": {"C": 5.44, "Dy": 1.81}, "method": "Learned potentials made this structure. NEP89 quenched the two films, and PET-MAD relaxed them, and then, with every mass set to 25 u, melted the middle of the stack at 5000 K, held it at 3200 K for 4.5 ps, cooled it to 1400 K in 9 ps and then to 100 K, and relaxed it. r²SCAN in our DFT code at 500 eV (PAW, Γ point, dipole correction) then relaxed it for up to 12 steps, towards 0.12 eV/Å. Atoms tagged 0 stayed where the potentials put them, and those tagged 2 moved as one body. The undoped stacks' and crystalline oxides' values were calculated beforehand in our DFT code, with the same PAW files. A threshold shift is the vacuum step of a blank, which is the same stack with a layer of HfO₂, less this stack's. The learned potential is poor for open 4f shells, so it melted Y in place of Dy, and only the DFT relaxation tells the two apart. There Dy is trivalent, with its 4f electrons held in the core, so their levels are left out of the gap. In trials with C alone, no chain of bonds joined the silica to the hafnia in 12 of 16 cells. The shift of such a cell is that of two separate faces with the oxide between them, and not of a bonded gate stack. About half of the carbon was free CO₂.", "check_against_measurements": "This method missed its check: for six elements, differences between mean shifts were 0.32 V off, where 0.25 was allowed and predicting no change gives 0.44. That supports a large change's direction, and not its size. The other quantities are unchecked. No measured shift was compared for C. Measured with Dy alone, in other stacks: about −0.25 V from a 1 nm cap, of which an unknown share reached the interface (Van Elshocht et al., Journal of Vacuum Science and Technology B 27, 209, 2009).", "limits": "There is no silicon channel, gate metal or fixed charge, and the layer was put at the interface by hand. The potentials have no explicit long-range electrostatics. PET-MAD's energies favour large dipoles more than r²SCAN's do, so it probably exaggerates differences between layers. The slab's free faces can set its gap. The melt's height is fixed by an assumed volume for each oxide, which the added thickness mostly repeats.", "note": "This is one small glass. Its step scatters from glass to glass by 0.6 to 1.2 V, depending on the layer, so only the mean of many is a prediction. A state's shares are as our DFT code divides it among the atoms, and another division would give other shares.", "caution": "Some of these results are doubtful; see the notes after them.", "zero_of_the_shifts": "The blank only adds HfO₂ to HfO₂, which should shift nothing, yet its vacuum step lies 0.26 ± 0.05 V from that of the stack with no layer, for an unknown cause. So the zero of these shifts is unsure by about that much, and those from the blank were mostly more negative than the measured ones.", "r2SCAN": {"vacuum_step_hafnia_less_silica_eV": -1.566, "slab_gap_eV": 3.927, "highest_filled_state_shares": {"O": 0.95, "Si": 0.03, "Hf": 0.01, "Dy": 0.01, "C": 0.0}, "lowest_empty_state_shares": {"O": 0.4, "Si": 0.0, "Hf": 0.6, "Dy": 0.0, "C": 0.0}, "threshold_shift_V": 0.27, "largest_force_left_eV_per_angstrom": 1.197, "dopants": {"C": {"effective_coordination_number": 2.16, "oxygen_bond_angstrom": 1.181, "share_of_its_oxygens_on_Si": 0.0, "share_of_its_oxygens_on_Hf": 0.23}, "Dy": {"effective_coordination_number": 4.76, "oxygen_bond_angstrom": 2.234, "share_of_its_oxygens_on_Si": 0.75, "share_of_its_oxygens_on_Hf": 0.12}}, "Si_O_Si_bridges": 44, "oxygens_on_one_Si": 7, "O_O_bonds": 0}, "structure_from_the_learned_potentials": {"cell_angstrom": [10.5, 10.5, 30.0], "elements": "O O Si O O O O Si O O O Si O O O Si O Si Si O O O O O O O Si O Si Si O O O Si O O Si O Si O Si O O O O Si O O Si O Si O O O O Si O O Si O O Si Si O O Si Si O Si Si O O O O Hf O O O O O O O O O Hf Hf O Hf Hf O O Hf O Hf O O O Hf O Hf Hf O O O O O O Hf Hf O O O Hf Hf O O Hf O Hf O O Hf O O O Hf O O O O Hf Hf O Hf O O O Hf O O O O Hf Hf Dy O O O O O O C O Dy O O C O C O O O C O C O C", "tags": "10001001100001100100101100100110101011111001100111110011100001001111001122121112221222121112211211212121222122111212121122221221111222112111212111111111111111111111111", "positions_angstrom": [[6.485, 9.032, 9.904], [10.329, 9.98, 5.463], [3.38, 1.358, 6.166], [6.757, 5.049, 8.36], [0.81, 9.258, 9.929], [6.169, 8.656, 5.663], [4.841, 9.188, 7.845], [1.958, 0.362, 13.756], [4.745, 3.035, 12.211], [3.032, 5.545, 5.238], [8.821, 7.913, 5.539], [7.364, 7.682, 6.206], [7.902, 3.769, 6.391], [8.665, 7.306, 10.004], [10.168, 2.584, 10.92], [0.332, 0.782, 6.281], [10.494, 8.426, 7.571], [4.182, 2.07, 9.188], [10.331, 9.633, 8.66], [9.469, 2.91, 8.387], [0.139, 6.077, 11.552], [4.723, 3.605, 8.987], [4.436, 6.202, 9.376], [5.344, 0.932, 9.423], [10.488, 4.592, 6.683], [1.016, 7.548, 5.272], [10.032, 3.67, 9.679], [3.54, 8.05, 5.9], [9.413, 3.357, 6.826], [6.372, 6.232, 12.39], [2.134, 4.085, 11.951], [0.295, 0.471, 7.885], [2.053, 8.054, 11.779], [10.304, 8.426, 5.941], [5.159, 7.213, 12.423], [1.853, 0.997, 5.846], [0.812, 9.088, 11.637], [7.945, 6.604, 12.331], [3.099, 2.745, 11.958], [7.633, 3.039, 12.26], [0.982, 5.102, 12.643], [9.912, 2.078, 5.959], [6.963, 6.157, 5.903], [6.123, 4.955, 10.996], [0.802, 4.604, 9.159], [3.625, 4.202, 6.004], [1.872, 6.428, 7.403], [3.874, 9.361, 10.183], [7.83, 8.46, 9.234], [1.171, 0.682, 15.149], [5.466, 4.997, 9.385], [8.91, 4.52, 10.53], [3.558, 1.579, 7.773], [3.666, 2.724, 5.314], [3.128, 2.126, 10.432], [5.15, 9.802, 9.36], [2.643, 1.745, 13.123], [4.324, 0.111, 5.699], [2.386, 6.914, 5.92], [5.187, 4.408, 6.371], [7.48, 7.823, 7.806], [9.292, 7.022, 11.486], [4.714, 9.126, 6.244], [2.556, 3.998, 7.227], [0.947, 10.424, 12.5], [9.159, 3.533, 11.865], [6.161, 3.762, 12.275], [1.755, 6.006, 13.682], [6.7, 4.818, 6.748], [1.29, 4.928, 7.639], [6.231, 4.937, 13.397], [8.798, 9.761, 9.096], [6.432, 5.785, 24.698], [1.182, 8.539, 22.937], [0.995, 0.091, 17.095], [1.173, 5.811, 22.746], [0.951, 4.477, 18.999], [7.475, 9.237, 13.814], [9.996, 1.912, 20.9], [4.686, 8.541, 22.926], [4.684, 0.566, 22.741], [6.432, 0.535, 24.693], [3.043, 2.336, 17.258], [2.929, 5.786, 24.692], [9.934, 9.659, 23.235], [8.18, 1.822, 24.33], [2.943, 4.643, 21.176], [8.181, 7.071, 24.328], [1.176, 0.675, 20.569], [3.022, 9.81, 21.109], [2.696, 6.898, 19.937], [4.682, 1.824, 24.324], [4.68, 3.29, 22.935], [4.503, 0.839, 20.698], [9.933, 4.562, 21.125], [9.932, 8.224, 24.762], [4.955, 4.606, 18.984], [8.114, 0.84, 20.602], [6.43, 8.226, 24.749], [4.479, 5.798, 20.48], [4.681, 7.076, 24.319], [10.237, 7.028, 20.274], [6.429, 2.976, 24.759], [6.164, 2.069, 20.566], [1.178, 3.287, 22.934], [9.929, 5.782, 24.698], [8.188, 8.536, 22.937], [9.696, 8.774, 19.268], [9.927, 4.406, 23.228], [9.928, 2.974, 24.755], [5.149, 7.634, 20.107], [2.644, 9.735, 17.422], [8.458, 5.988, 20.629], [2.928, 4.407, 23.228], [9.735, 9.9, 21.036], [2.935, 8.225, 24.749], [3.132, 8.765, 19.135], [9.935, 0.533, 24.707], [9.982, 3.168, 19.329], [5.919, 8.335, 17.254], [2.929, 2.975, 24.754], [2.935, 9.658, 23.224], [8.187, 0.56, 22.75], [4.683, 5.811, 22.742], [7.908, 7.56, 19.516], [1.18, 1.822, 24.326], [2.936, 0.534, 24.691], [6.533, 4.901, 21.022], [4.703, 10.145, 19.103], [6.483, 9.985, 21.091], [6.625, 3.638, 19.375], [6.432, 4.407, 23.229], [8.178, 3.282, 22.935], [1.178, 7.073, 24.326], [1.444, 4.624, 16.112], [0.561, 1.459, 18.608], [8.179, 5.81, 22.746], [1.26, 5.626, 20.524], [4.372, 3.238, 15.586], [2.821, 1.794, 20.444], [1.177, 0.564, 22.746], [10.148, 9.192, 17.376], [6.438, 9.659, 23.224], [6.374, 8.903, 19.214], [3.342, 7.608, 13.745], [4.689, 7.561, 15.551], [7.505, 1.349, 15.404], [7.875, 6.002, 16.112], [2.992, 9.664, 13.974], [9.854, 8.455, 12.0], [10.022, 3.557, 16.846], [3.708, 2.794, 16.426], [6.85, 4.095, 16.932], [2.872, 7.626, 9.825], [10.126, 4.138, 13.034], [8.166, 2.234, 19.057], [7.364, 5.059, 16.519], [6.07, 1.338, 17.222], [4.82, 7.795, 16.788], [8.081, 10.078, 19.024], [8.369, 4.723, 19.109], [3.902, 7.477, 17.621], [0.5, 4.105, 16.501], [6.485, 0.358, 12.483], [6.796, 1.336, 16.316], [1.179, 9.441, 19.465], [6.985, 10.048, 13.149]]}, "structure_after_r2SCAN": {"cell_angstrom": [10.5, 10.5, 30.0], "elements": "O O Si O O O O Si O O O Si O O O Si O Si Si O O O O O O O Si O Si Si O O O Si O O Si O Si O Si O O O O Si O O Si O Si O O O O Si O O Si O O Si Si O O Si Si O Si Si O O O O Hf O O O O O O O O O Hf Hf O Hf Hf O O Hf O Hf O O O Hf O Hf Hf O O O O O O Hf Hf O O O Hf Hf O O Hf O Hf O O Hf O O O Hf O O O O Hf Hf O Hf O O O Hf O O O O Hf Hf Dy O O O O O O C O Dy O O C O C O O O C O C O C", "tags": "10001001100001100100101100100110101011111001100111110011100001001111001122121112221222121112211211212121222122111212121122221221111222112111212111111111111111111111111", "positions_angstrom": [[6.437, 9.096, 9.898], [10.329, 9.98, 5.463], [3.38, 1.358, 6.166], [6.757, 5.049, 8.36], [0.714, 9.181, 9.948], [6.169, 8.656, 5.663], [4.841, 9.188, 7.845], [2.021, 0.362, 13.387], [4.558, 3.254, 12.069], [3.032, 5.545, 5.238], [8.821, 7.913, 5.539], [7.364, 7.682, 6.206], [7.902, 3.769, 6.391], [8.5, 7.335, 10.102], [10.07, 2.55, 10.916], [0.332, 0.782, 6.281], [10.494, 8.426, 7.571], [4.126, 2.109, 9.179], [10.331, 9.633, 8.66], [9.469, 2.91, 8.387], [-0.245, 6.16, 11.852], [4.723, 3.605, 8.987], [4.477, 6.21, 9.244], [5.268, 0.967, 9.453], [10.488, 4.592, 6.683], [1.016, 7.548, 5.272], [10.009, 3.664, 9.681], [3.54, 8.05, 5.9], [9.413, 3.357, 6.826], [6.028, 6.361, 12.526], [1.919, 4.225, 11.926], [0.295, 0.471, 7.885], [1.786, 7.974, 12.004], [10.304, 8.426, 5.941], [4.616, 7.042, 12.134], [1.853, 0.997, 5.846], [0.641, 9.049, 11.6], [7.551, 6.89, 12.418], [2.942, 2.918, 11.832], [7.473, 3.057, 12.203], [0.732, 5.133, 12.761], [9.912, 2.078, 5.959], [6.963, 6.157, 5.903], [6.077, 5.031, 10.955], [0.784, 4.588, 9.168], [3.625, 4.202, 6.004], [1.872, 6.428, 7.403], [3.843, 9.405, 10.219], [7.778, 8.494, 9.232], [1.154, 0.45, 14.772], [5.471, 4.997, 9.353], [8.863, 4.515, 10.512], [3.558, 1.579, 7.773], [3.666, 2.724, 5.314], [2.965, 2.27, 10.322], [5.085, 9.838, 9.338], [2.575, 1.828, 12.939], [4.324, 0.111, 5.699], [2.386, 6.914, 5.92], [5.187, 4.408, 6.371], [7.48, 7.823, 7.806], [8.988, 7.164, 11.642], [4.714, 9.126, 6.244], [2.556, 3.998, 7.227], [0.938, 10.494, 12.219], [9.032, 3.496, 11.82], [6.031, 3.858, 12.16], [1.5, 5.935, 13.892], [6.7, 4.818, 6.748], [1.29, 4.928, 7.639], [6.053, 4.956, 13.361], [8.78, 9.765, 9.07], [6.697, 5.034, 23.741], [1.447, 7.788, 21.98], [1.14, -0.731, 16.357], [1.439, 5.06, 21.789], [1.23, 3.713, 18.041], [6.454, 9.343, 13.397], [10.25, 1.169, 19.999], [4.951, 7.79, 21.968], [4.95, -0.185, 21.783], [6.698, -0.216, 23.736], [3.43, 1.575, 16.607], [3.195, 5.036, 23.735], [10.2, 8.908, 22.278], [8.445, 1.071, 23.373], [3.212, 3.933, 20.211], [8.446, 6.32, 23.37], [1.457, -0.06, 19.648], [3.284, 9.011, 20.1], [2.943, 6.103, 18.792], [4.947, 1.073, 23.367], [4.946, 2.539, 21.978], [4.76, 0.037, 19.731], [10.207, 3.821, 20.162], [10.197, 7.473, 23.805], [5.202, 3.84, 18.016], [8.38, 0.134, 19.676], [6.695, 7.475, 23.792], [4.758, 5.025, 19.512], [4.947, 6.325, 23.362], [10.494, 6.26, 19.285], [6.695, 2.225, 23.802], [6.43, 1.296, 19.602], [1.443, 2.536, 21.977], [10.194, 5.031, 23.741], [8.453, 7.785, 21.98], [9.921, 8.009, 18.376], [10.192, 3.655, 22.27], [10.194, 2.223, 23.798], [5.302, 6.902, 19.064], [2.699, 8.556, 16.154], [8.708, 5.213, 19.689], [3.194, 3.656, 22.27], [10.056, 9.142, 20.089], [3.2, 7.475, 23.792], [3.416, 7.932, 18.039], [10.2, -0.217, 23.749], [10.248, 2.447, 18.416], [6.531, 7.636, 16.306], [3.194, 2.224, 23.797], [3.2, 8.908, 22.266], [8.452, -0.191, 21.792], [4.948, 5.06, 21.785], [8.139, 6.845, 18.704], [1.445, 1.072, 23.369], [3.201, -0.216, 23.734], [6.775, 4.148, 20.049], [4.931, 9.378, 18.045], [6.697, 9.236, 20.145], [6.868, 2.866, 18.386], [6.697, 3.656, 22.272], [8.443, 2.532, 21.978], [1.444, 6.322, 23.369], [1.547, 3.258, 14.957], [0.843, 0.739, 17.766], [8.444, 5.059, 21.788], [1.53, 4.878, 19.534], [4.457, 2.986, 15.07], [3.106, 1.043, 19.592], [1.442, -0.187, 21.788], [10.225, 8.45, 16.47], [6.704, 8.908, 22.267], [6.643, 8.175, 18.324], [3.048, 7.616, 14.022], [5.335, 7.228, 14.447], [8.017, 0.752, 15.059], [8.645, 5.49, 15.383], [3.128, 9.732, 13.595], [9.635, 8.6, 12.058], [10.037, 2.832, 16.024], [3.937, 2.296, 15.846], [7.174, 3.76, 15.86], [3.194, 7.469, 10.397], [9.956, 4.031, 13.063], [8.461, 1.496, 18.129], [7.917, 4.631, 15.621], [6.313, 1.213, 16.575], [5.452, 7.227, 15.732], [8.323, 9.358, 18.139], [8.598, 3.977, 18.166], [4.446, 6.839, 16.431], [0.563, 3.026, 15.486], [5.616, 0.73, 12.35], [7.187, 0.973, 15.824], [1.483, 8.78, 18.368], [6.017, 10.276, 12.867]]}, "notes_on_the_results": {"known_limit": "Where our DFT code holds a lanthanide's 4f shell in the core, it uses pslibrary's PAW files with an added f projector. That projector was set by agreement with VASP, so a repeat in VASP isn't wholly independent. "}, "run_times": ["melt and quench of 2 cells with the learned potential PET-MAD, 64 runs (167 atoms): 2,157 to 5,094 s each on 4 vCPUs (AMD EPYC, Intel Xeon).", "r²SCAN relaxation in our DFT code, 122 runs (167 atoms): 182 to 1,385 s each on 16 vCPUs (AMD EPYC, Intel Xeon).", "HSE06 single point in our DFT code, 4 runs (167 atoms): 470 to 719 s each on 16 vCPUs (AMD EPYC).", "r²SCAN relaxation in our DFT code (167 atoms): 643 s on 16 vCPUs (AMD EPYC)."]}